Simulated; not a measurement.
{"formula": "Sc5Se7", "space_group": "C2/m", "property": "optical response and colour of a metal", "method": {"name": "r²SCAN", "program": "dft", "known_error": "In our tests on 21 metals, its reflectance near 633 nm missed the measured one by 4 percentage points in the median, but by 19 to 28 in copper, TiN and AuAl₂, and in an earlier test by 38 in VN."}, "notes": ["The spectrum is that of independent particles, without local fields or spin–orbit coupling. The free electrons' damping isn't calculated, but taken as 0.1 eV. The transitions between bands are smeared by 0.1 eV, and their lifetimes, which would smooth peaks and dips, are left out.", "A reflectance is a flat surface's at normal incidence, and the colour is that of its mirror reflection in daylight. They and ε are means over polarisations. The film is free-standing and has that mean ε, and the sunlight is AM1.5G. The sphere is far smaller than the wavelength, and a value for a range is a mean over photon energy.", "The lowest plasmon is taken as the first energy at which ε₁ rises through zero with an ε₂ under 2, or under 5 if that zero is sharp. The strongest peak of energy loss can lie far higher. Over 8 eV ε₁ often grazes zero, so the plasmon can be many eV wide, and another zero could have counted. Its energy hasn't been tested against measurement."], "values": {"unscreened_plasma_energy_of_free_electrons_eV": 1.89, "least_unscreened_plasma_energy_over_polarisations_eV": 0.81, "polarisation_of_plasmon_and_onset": "in the direction in which the crystal conducts best", "lowest_plasmon_eV": 18.58, "interband_onset_eV": null, "reflectance_percent": {"450 nm": 37, "550 nm": 31, "633 nm": 27, "650 nm": 26}, "permittivity_at_633_nm": {"ε1": 9.8, "ε2": 0.91}, "interband_ε2": {"0.5 eV": 6.6, "0.75 eV": 6.0, "1 eV": 4.9, "1.25 eV": 2.6, "1.5 eV": 1.4, "2 eV": 0.92, "3 eV": 10, "5 eV": 8.2}, "colour_CIELAB": {"L*": 63, "a*": -3, "b*": -8, "C*": 9}, "sunlight_absorbed_by_an_opaque_piece_percent": 71, "daylight_through_a_10_nm_film_percent": 62, "width_of_hyperbolic_range_eV": 0.17, "absorption_of_a_small_sphere_in_water_um2_per_um3": {"400 to 700 nm": 4.5, "700 to 1350 nm": 4.0}, "mean_interband_ε2_from_800_to_2500_nm": 4.2}, "structure": {"cell": {"a": 12.623, "b": 3.744, "c": 11.638, "beta": 104.1}, "sites": [["Sc", "2a", 0, 0, 0], ["Sc", "4i", 0.1131, 0, 0.4231], ["Sc", "4i", 0.3001, 0, 0.1843], ["Se", "2d", 0, 0.5, 0.5], ["Se", "4i", 0.0391, 0, 0.7853], ["Se", "4i", 0.2586, 0, 0.6456], ["Se", "4i", 0.3417, 0, 0.9498]], "relaxed_in": "r²SCAN", "starting_structure": "a calculated one from the Alexandria database"}, "ground_state": {"method": "r²SCAN", "program": "dft", "energy_above_hull_meV_per_atom": 67, "magnetic_order": "none"}, "notes_on_the_results": {"notes": ["The free electrons' plasma energy is 1.89 eV (2.9 along b, 1.3 at 7° from a and 0.8 nearly perpendicular to the ab plane). The plasmon is given for light polarised in the direction in which the crystal conducts best. That polarisation's ε₁ first rises through zero at 0.87 eV, but with an ε₂ of 3.9 that is too damped to count as a plasmon. With such a loss a zero counts only if its width is under a fifth of its energy, and this one's width is 0.35 eV. The lowest zero that is sharp, or has little loss, is the plasmon at 18.58 eV.", "Up to 8 eV, the mean ε₂ of the transitions between bands has local peaks of 6.7 at 0.6 eV and 11 at 4.2 eV. For light polarised in the direction in which the crystal conducts best, the ε₂ of the transitions between bands is already over 1 at 0.3 eV, the lowest energy that is looked at, so no onset is given. But it falls under 1 higher up. Counting only energies below 5 eV, it stays there longest from 1.74 eV, and that stretch ends at 2.08 eV. A clear window, in which it stays under 1 just above the plasmon, is looked for only where the plasmon lies under 5 eV.", "At 633 nm, depending on the polarisation, the reflectance runs from 25 to 28%, a contrast of 3 points.", "Between 0.5 and 5 eV, a small sphere of it in water absorbs with its most prominent peak at 0.77 eV, where its cross-section for each volume is 9.2 μm² per μm³ and ε is −2.9 + 4.0i for the polarisation that absorbs most. By 5 eV that cross-section has risen further, to 50. The sphere's plasmon needs ε₁ near −3.5 and a small ε₂.", "From 0.47 eV to 0.64 eV the crystal is hyperbolic: ε₁ is negative for one polarisation and positive for another, and in both larger in size than ε₂. The loss matters least at 0.52 eV, where ε is −19 + 6.9i along b and 12 + 9.2i at 3° from a. Its lower end is set by the positive ε₁, and just beyond it ε is 10 + 11i nearly perpendicular to the bc plane. Its upper end is set by the positive ε₁, and just beyond it ε is 11 + 11i at 5° from a."]}, "run_times": {"this_property": ["r²SCAN single point with independent-particle optics (12 atoms, 225 k-points, 101 empty bands): 23 min on 16 vCPUs (AMD EPYC)."]}}